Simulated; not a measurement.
{"formula": "Tl2Ti(IO3)6", "space_group": "R-3", "property": "band gap", "method": {"name": "HSE06, without phonons or spin–orbit coupling, but for the values that name the coupling", "program": "dft", "known_error": "In our tests on 25 oxides of early transition metals to which it gave 2 to 4 eV, HSE06 missed the measured gap, mostly an edge of absorption, by 0.4 eV on average, and was usually too wide."}, "notes": ["The change that spin–orbit coupling makes to the gap is from HSE06 made self-consistent with it.", "In our tests on five halides of Tl or Pb, HSE06's gap with the coupling was 0.4 to 1.0 eV narrower than the measured one.", "Coordinates of k are in the reciprocal axes of the conventional cell."], "structure": {"cell": {"a": 11.468, "c": 11.441}, "sites": [["Tl", "6c", 0, 0, 0.3317], ["Ti", "3a", 0, 0, 0], ["I", "18f", 0.019, 0.4035, 0.7765], ["O", "18f", 0.0449, 0.5728, 0.361], ["O", "18f", 0.0571, 0.1542, 0.104], ["O", "18f", 0.0626, 0.5402, 0.1221]], "relaxed_in": "r²SCAN", "starting_structure": "a measured one from the Crystallography Open Database"}, "values": {"band_gap_eV": 3.74, "gap_type": "direct", "valence_top_at": "zone-boundary point k = (0.5, 0.5, 0)", "conduction_bottom_at": "zone-boundary point k = (0.5, 0.5, 0)", "least_direct_gap_eV": 3.74, "band_gap_with_spin_orbit_eV": 3.71, "least_direct_gap_with_spin_orbit_eV": 3.71}, "ground_state": {"method": "r²SCAN", "program": "dft", "energy_above_hull_meV_per_atom": 0, "band_gap_eV": 2.9, "band_gap_with_spin_orbit_eV": 2.87, "magnetic_order": "none"}, "run_times": {"this_property": ["HSE06 single point with band energies, 2 runs (27 atoms, 3×3×3 k-mesh): 38 s (bands at 1 k-point) and 44 s (bands at 3 k-points) on 16 vCPUs (AMD EPYC).", "HSE06+SOC single point with band energies (27 atoms, 3×3×3 k-mesh, bands at 1 k-point): 2.8 min on 32 vCPUs (AMD EPYC).", "Together these used 1.8 vCPU-hours."]}}